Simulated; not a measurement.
{"formula": "Ba2CuF6", "space_group": "Cmce", "property": "refractive index and optical absorption", "method": {"name": "r²SCAN by independent particles, moved to HSE06's gap, without excitons, local fields, phonons or spin–orbit coupling", "program": "dft", "known_error": "We have no test on magnets, and in our tests on 54 other crystals with direct gaps over 1.2 eV, it missed the refractive index measured below the gap by 3% on average."}, "notes": ["The onsets share the error of HSE06's gap. In our tests on 44 magnetic insulators of 3d metals, HSE06 missed the measured gap, mostly an edge of absorption, by 0.7 eV on average, and was usually too wide.", "Coordinates of k are in the reciprocal axes of the conventional cell.", "The remaining notes are on the crystal's structure and ground state.", "r²SCAN can choose the wrong magnetic order, or give one to a crystal that really has none."], "caution": "Some of these results are doubtful; see the notes after them.", "values": {"refractive_index_at_long_wavelengths": 1.56, "electronic_permittivity": 2.43, "refractive_index_at_589_nm": 1.57, "refractive_index_at_589_nm_by_polarisation": {"along a": 1.55, "along b": 1.59, "along c": 1.58}, "birefringence_at_long_wavelengths": 0.026, "birefringence_at_589_nm": 0.034, "abbe_number": 53, "onset_of_direct_absorption_at_1_per_μm_eV": 4.76, "onset_above_band_gap_eV": 0.0, "onset_of_direct_absorption_at_10_per_μm_eV": 4.76, "direct_absorption_at_589_nm_per_μm": 0, "efficiency_of_an_ideal_solar_cell_0.5_μm_thick_by_direct_absorption_percent": 0.0}, "structure": {"cell": {"a": 15.785, "b": 5.831, "c": 5.925}, "sites": [["Ba", "8d", 0.35, 0, 0], ["Cu", "4a", 0, 0, 0], ["F", "8d", 0.1188, 0, 0], ["F", "8e", 0.25, 0.248, 0.25], ["F", "8f", 0, 0.2156, 0.6687]], "relaxed_in": "r²SCAN", "starting_structure": "a calculated one from the Alexandria database"}, "ground_state": {"method": "r²SCAN", "program": "dft", "energy_above_hull_meV_per_atom": 0, "magnetic_order": "ferromagnetic", "kind_of_order_is_decided_in_this_method": false}, "notes_on_the_results": {"notes": ["Every transition is moved up by 3.09 eV, which makes the least direct gap 4.76 eV, as in HSE06. That is also its band gap, to within 0.02 eV.", "The transition across r²SCAN's least direct gap, at a point near k = (1, 0, 0.2), is weak: its Kane energy 2|p|²/m is 0.11 eV, as a mean over polarisations (0.00 along a, 0.00 along b and 0.33 along c). No transition at that point up to 3.0 eV higher has a mean Kane energy of 1 eV. But absorption is strong just above that gap, so the transition across the least direct gap doesn't describe the edge.", "Some polarisation reaches 1 per μm at 4.76 eV, and each has done so by 7.06 eV. But they don't all reach it at once until 7.60 eV. By axis, it is first reached at 7.05 eV along a, 4.76 eV along b and 4.76 eV along c.", "Up to 12 eV, the mean ε₂, smoothed by 0.1 eV, has peaks of 1.4 at 4.9 eV, 0.52 at 7.8 eV and 0.77 at 9.5 eV.", "The shift exceeds the gap that it corrects, so the strength of the absorption near the edge is uncertain. Where that absorption is strong, the index is uncertain too, even at long wavelengths. In a magnet one shift for all transitions is crude, and those within an ion's own shell, which colour many such crystals, are missing.", "The remaining notes are on the crystal's structure and ground state.", "The magnetic order is undecided, since the lowest states are too close to rank with confidence.", "Without a U, the gap in r²SCAN of a compound with moments on an open d shell can be several times too narrow."]}, "run_times": {"this_property": ["HSE06 single point with band energies (18 atoms, 36 k-points, bands at 5 k-points, spin-polarised): 41 s on 16 vCPUs (AMD EPYC).", "r²SCAN single point with independent-particle optics (18 atoms, 160 k-points, 80-point k-mesh for the optics, 160 bands, k·p interpolation between the k-points, spin-polarised): 41 s on 16 vCPUs (AMD EPYC).", "r²SCAN single point with independent-particle optics (18 atoms, 160 k-points, 1 k-point for the optics, 47 empty bands, spin-polarised): 30 s on 16 vCPUs (AMD EPYC).", "Together these used 30 vCPU-minutes."]}}